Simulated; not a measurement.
{"formula": "Sr2Mn2P2N", "space_group": "C2/m", "property": "band gap", "method": {"name": "HSE06, without phonons or spin–orbit coupling", "program": "dft", "known_error": "In our tests HSE06 left no gap in two magnets that are measured to have one of about 1 eV or more."}, "notes": ["The calculation keeps the crystal's symmetry, so it could miss a gap that needs orbitals or charges to order, or atoms to pair.", "The remaining notes are on the crystal's structure and ground state.", "r²SCAN can give a metal moments that are too large, or that the real one lacks, and can choose the wrong order."], "values": {"band_gap_eV": 0.0}, "structure": {"cell": {"a": 11.434, "b": 3.862, "c": 7.154, "beta": 122.39}, "sites": [["Sr", "4i", 0.4446, 0, 0.6989], ["Mn", "4i", 0.1843, 0, 0.0707], ["P", "4i", 0.1864, 0, 0.7317], ["N", "2a", 0, 0, 0]], "relaxed_in": "r²SCAN", "starting_structure": "a calculated one from the Alexandria database"}, "ground_state": {"method": "r²SCAN", "program": "dft", "energy_above_hull_meV_per_atom": 0, "band_gap_eV": 0.0, "magnetic_order": "antiferromagnetic"}, "run_times": {"this_property": ["HSE06 single point with band energies (14 atoms, 100 k-points, bands at 7 k-points, spin-polarised): 18 min on 16 vCPUs (AMD EPYC).", "PBEsol+U single point, 2 runs (14 atoms, 12 k-points, spin-polarised): 8 s each on 4 vCPUs (AMD EPYC).", "PBEsol+U search for the lowest filling of the orbitals (14 atoms, 12 k-points, spin-polarised, light settings): 8 s on 4 vCPUs (AMD EPYC).", "HSE06 single point (14 atoms, 100 k-points, spin-polarised): 10 min on 16 vCPUs (AMD EPYC).", "Together these used 7.4 vCPU-hours."]}}